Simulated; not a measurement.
{"formula": "BeP2", "space_group": "P4_12_12", "property": "pair of antisites", "of": {"defect": "Be and P on each other's sites", "charge": 0}, "method": {"name": "r²SCAN supercell, relaxed in a fixed cell", "program": "dft", "known_error": "It wasn't checked against measurement; in our tests larger cells changed it by up to 0.52 eV, and may change it by more where the two atoms aren't neighbours or leave their sites."}, "notes": ["Two nearby atoms of unlike elements, from among Be and P, were exchanged in a supercell of 120 atoms that repeats every 10.7 Å, and all atoms were relaxed in the fixed cell.", "Only the neutral defect was calculated, though in a crystal with a gap a charged one may cost less.", "An element's sites are numbered in the order in which the structure lists them.", "The remaining notes are on the crystal's structure and ground state.", "The gap in r²SCAN is typically 20 to 30% too narrow, by our tests."], "structure": {"cell": {"a": 4.798, "c": 17.114}, "sites": [["Be", "8b", 0.1467, 0.343, 0.303], ["P", "8b", 0.0083, 0.9827, 0.6257], ["P", "8b", 0.1696, 0.6798, 0.0525]], "relaxed_in": "r²SCAN", "starting_structure": "a guess, made by putting other elements into another crystal's structure, and relaxing or resizing it with learned potentials"}, "values": {"energy_to_exchange_two_nearby_atoms_eV": 3.22}, "ground_state": {"method": "r²SCAN", "program": "dft", "energy_above_hull_meV_per_atom": 22, "magnetic_order": "none"}, "notes_on_the_results": {"notes": ["The cheapest pair is Be–P2 (2.16 Å), whose exchange takes 3.22 eV.", "The mean distance to the atoms that were nearest to each site goes from 2.17 to 2.31 Å with P on Be's site (3 P and 1 Be, which end at 2.02 to 2.78 Å) and from 2.19 to 2.15 Å with Be on P2's site (3 P and 1 Be, which end at 2.02 to 2.43 Å). Those atoms are each site's nearest before the swap, and needn't be so afterwards.", "The crystal's gap in r²SCAN is 1.54 eV, and the swap leaves 2.0 electrons in it, about 0.8 eV above the valence band.", "A learned potential (PET-OMat) gave DFT its first guesses, and found no other low minimum by pushing the atoms around this pair, leaving aside any in which it goes back. Also relaxed: Be–P1 (2.16 Å), 0.09 eV higher; Be–P2 (2.22 Å), 0.09 eV higher. The relaxation kept any symmetry that the pair has, which may be all that stops its atoms from going back.", "The remaining notes are on the crystal's structure and ground state.", "The crystal lies 22 meV per atom above another structure of this formula, one from the Materials Project in space group C2/c."]}, "run_times": {"this_property": ["The learned potential PET-OMat, relaxations of a supercell with an antisite pair (120 atoms, 3 defect positions): 39 s on 16 vCPUs (AMD EPYC).", "r²SCAN relaxation in a fixed cell, 4 runs (120 atoms, 4 k-points): from 24 s (4 steps) to 70 s (9 steps) on 16 vCPUs (Intel Xeon), summing to 3.5 min.", "r²SCAN single point, 9 runs (120 atoms): from 44 s (4 k-points, spin-polarised) to 1.9 min (12 k-points) on 16 vCPUs (Intel Xeon), summing to 11 min.", "r²SCAN single point, 2 runs (24 atoms): 22 s (20 k-points) and 50 s (60 k-points) on 4 vCPUs (Intel Xeon).", "Together these used 4.0 vCPU-hours.", "Its runs, timed or not, include those on the perfect crystal."]}}